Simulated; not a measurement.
{"formula": "Pd10Au11Sn3", "space_group": "P4mm", "property": "electric field gradients and quadrupole couplings", "method": {"name": "r²SCAN", "program": "our DFT code", "known_error": "These runs use's own PAW data, which differ from the ground state's."}, "notes": ["The gradients are for atoms at rest. Vzz is the tensor's principal value of largest size. A coupling is the size of eQVzz/h, for the isotope's tabulated quadrupole moment Q (Stone, IAEA, INDC(NDS)-0833, 2021). A site's number counts its element's sites in the structure's order.", "Spin–orbit coupling is left out, which can move the gradients at and beside Au and Sn. In our tests it moved some heavy elements' by next to nothing, and Bi's in Bi₂Se₃ by over half."], "caution": "Some of these results are doubtful; see the notes after them.", "values": {"sites": {"Pd1": {"Vzz_1e21_V_per_m2": 0.34, "asymmetry": 0.0, "isotope": "105Pd", "quadrupole_coupling_size_MHz": 5.47, "highest_NQR_line_MHz": 1.64}, "Pd2": {"Vzz_1e21_V_per_m2": -7.82, "asymmetry": 0.0, "isotope": "105Pd", "quadrupole_coupling_size_MHz": 125, "highest_NQR_line_MHz": 37.5}, "Pd3": {"Vzz_1e21_V_per_m2": -8.06, "asymmetry": 0.0, "isotope": "105Pd", "quadrupole_coupling_size_MHz": 129, "highest_NQR_line_MHz": 38.6}, "Pd4": {"Vzz_1e21_V_per_m2": -8.04, "asymmetry": 0.0, "isotope": "105Pd", "quadrupole_coupling_size_MHz": 128, "highest_NQR_line_MHz": 38.5}, "Pd5": {"Vzz_1e21_V_per_m2": -3.76, "asymmetry": 0.09, "isotope": "105Pd", "quadrupole_coupling_size_MHz": 60.0, "highest_NQR_line_MHz": 18.0}, "Pd6": {"Vzz_1e21_V_per_m2": -8.47, "asymmetry": 0.13, "isotope": "105Pd", "quadrupole_coupling_size_MHz": 135, "highest_NQR_line_MHz": 40.4}, "Pd7": {"Vzz_1e21_V_per_m2": -8.31, "asymmetry": 0.11, "isotope": "105Pd", "quadrupole_coupling_size_MHz": 133, "highest_NQR_line_MHz": 39.7}, "Au1": {"Vzz_1e21_V_per_m2": 0.76, "asymmetry": 0.0, "Vzz_axis": "along c", "isotope": "197Au", "quadrupole_coupling_size_MHz": 10.0, "highest_NQR_line_MHz": 5.0}, "Au2": {"Vzz_1e21_V_per_m2": 0.53, "asymmetry": 0.0, "Vzz_axis": "along c", "isotope": "197Au", "quadrupole_coupling_size_MHz": 6.95, "highest_NQR_line_MHz": 3.47}, "Au3": {"Vzz_1e21_V_per_m2": 2.89, "asymmetry": 0.0, "Vzz_axis": "along c", "isotope": "197Au", "quadrupole_coupling_size_MHz": 38.2, "highest_NQR_line_MHz": 19.1}, "Au4": {"Vzz_1e21_V_per_m2": 1.25, "asymmetry": 0.0, "Vzz_axis": "along c", "isotope": "197Au", "quadrupole_coupling_size_MHz": 16.5, "highest_NQR_line_MHz": 8.23}, "Au5": {"Vzz_1e21_V_per_m2": 0.84, "asymmetry": 0.0, "Vzz_axis": "along c", "isotope": "197Au", "quadrupole_coupling_size_MHz": 11.1, "highest_NQR_line_MHz": 5.54}, "Au6": {"Vzz_1e21_V_per_m2": -8.65, "asymmetry": 0.39, "Vzz_axis": "at right angles to c", "isotope": "197Au", "quadrupole_coupling_size_MHz": 114, "highest_NQR_line_MHz": 58.6}, "Au7": {"Vzz_1e21_V_per_m2": 1.07, "asymmetry": 0.24, "Vzz_axis": "along c", "isotope": "197Au", "quadrupole_coupling_size_MHz": 14.2, "highest_NQR_line_MHz": 7.15}, "Au8": {"Vzz_1e21_V_per_m2": -0.83, "asymmetry": 0.92, "Vzz_axis": "at right angles to c", "isotope": "197Au", "quadrupole_coupling_size_MHz": 11.0, "highest_NQR_line_MHz": 6.24}, "Sn1": {"Vzz_1e21_V_per_m2": -1.89, "asymmetry": 0.0}, "Sn2": {"Vzz_1e21_V_per_m2": -0.47, "asymmetry": 0.0}, "Sn3": {"Vzz_1e21_V_per_m2": 4.99, "asymmetry": 0.0}}}, "structure": {"cell": {"a": 4.041, "c": 24.557}, "sites": [["Pd", "1a", 0, 0, 0], ["Pd", "1a", 0, 0, 0.1608], ["Pd", "1a", 0, 0, 0.3216], ["Pd", "1a", 0, 0, 0.4853], ["Pd", "2c", 0.5, 0, 0.0807], ["Pd", "2c", 0.5, 0, 0.2402], ["Pd", "2c", 0.5, 0, 0.4015], ["Au", "1a", 0, 0, 0.6558], ["Au", "1a", 0, 0, 0.8305], ["Au", "1b", 0.5, 0.5, 0.0012], ["Au", "1b", 0.5, 0.5, 0.6591], ["Au", "1b", 0.5, 0.5, 0.8318], ["Au", "2c", 0.5, 0, 0.5699], ["Au", "2c", 0.5, 0, 0.7443], ["Au", "2c", 0.5, 0, 0.9176], ["Sn", "1b", 0.5, 0.5, 0.1571], ["Sn", "1b", 0.5, 0.5, 0.3184], ["Sn", "1b", 0.5, 0.5, 0.4779]], "relaxed_in": "r²SCAN", "starting_structure": "a calculated one from the Open Quantum Materials Database"}, "ground_state": {"method": "r²SCAN", "program": "our DFT code", "energy_above_hull_meV_per_atom": 27, "magnetic_order": "none"}, "notes_on_the_results": {"notes": ["At Au1, a coarser mesh of k-points changes the gradient by 11%.", "At Au2, a coarser mesh of k-points changes the gradient by 17%.", "At Au4, a coarser mesh of k-points changes the gradient by 14%.", "At Au5, a coarser mesh of k-points changes the gradient by 17%.", "At Au7, a coarser mesh of k-points changes the gradient by 11%.", "At Au8, a coarser mesh of k-points changes the gradient by 7%.", "By Löwdin's projections in our DFT code, Au3's d orbitals hold 9.73 electrons, and dxy + dx²−y² − (dxz + dyz)/2 − dz² is 0.00, with z along the axis of Vzz; Au4's d orbitals hold 9.78 electrons, and dxy + dx²−y² − (dxz + dyz)/2 − dz² is −0.01, with z along the axis of Vzz; Au6's d orbitals hold 9.74 electrons, and dxy + dx²−y² − (dxz + dyz)/2 − dz² is 0.00, with z along the axis of Vzz. These counts move charge from anions to cations, so they compare only between sites with like neighbours, and to about 0.03 electron. A positive imbalance makes Vzz more positive, but uneven p orbitals, which aren't counted, often outweigh it.", "The gradient at Pd1, Pd2, Pd3, Pd4, Pd5, Pd6 and Pd7 is what is left of large parts that cancel. In our repeats of gradients over 0.3 × 10²¹ V/m² that passed our other checks, our DFT code's and VASP's sizes differed by over a quarter at 3 of 36 sites of Pd.", "The gradient at Au1, Au2, Au3, Au4, Au5, Au6, Au7 and Au8 is less sure than the known error says. Those of linear gold(I) were 11 to 38% too small, and those of square-planar gold(III) up to 1.9 mm/s off, most of all where the measured one is near zero.", "At Pd1, Pd2, Pd3, Pd4, Pd5, Pd6, Pd7, Sn1, Sn2 and Sn3, a coarser mesh of k-points may change the gradient by up to a quarter, or by 0.04 × 10²¹ V/m² where it is small.", "Where the asymmetry is near 1, Vzz's sign and axis say little."]}, "run_times": {"this_property": ["Our DFT code, r²SCAN single point with electric field gradients (24 atoms, 484 k-points): 2.9 min on 4 vCPUs (Intel Xeon).", "Our DFT code, r²SCAN single point with electric field gradients on a coarser k-mesh as a check (24 atoms, 242 k-points): 6.3 min on 4 vCPUs (Intel Xeon).", "Our DFT code, r²SCAN single point (24 atoms, 242 k-points): 2.2 min on 16 vCPUs (Intel Xeon).", "Together these used 72 vCPU-minutes."]}}